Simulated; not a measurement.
{"material": "CuZn(110) on SrMoO₄(112) (scheelite structure)", "family": "metal films on oxides and halides", "design": {"metal": "CuZn(110)", "substrate": "SrMoO4(112)"}, "interface": "CuZn(110) on SrMoO₄(112) (scheelite structure)", "metal_structure": "caesium chloride", "model": "A clean film on a clean face, at 0 K. It is strained to a common cell with at least six of its atoms to a layer, and never to a smaller one or a multiple of that, even where the two lattices match, so it usually meets the face at many different sites. The work of adhesion is the work to part them, or twice the metal's surface energy if that is less. The contact angle follows from it by the Young–Dupré equation.", "method": "r²SCAN+rVV10 with PAW at 450 eV, in the DFT code. The learned potential PET-MAD searched for the face's reconstruction and the film's placing, and DFT relaxed the lowest that it found, with the ceramic's lower half held and the film's outer layers rigid. There is no dipole correction. Each material's crystal and surface energy, and an insulator's band edges, were calculated once beforehand, and aren't among this design's timed runs.", "check_against_measurements": {"summary": "The work of adhesion was compared with published wetting, mostly read at second hand (Harding 1970, Ogino 1973, Li 1992, Gladkikh 2015, and others). Nearly all is of liquid drops, whose works were divided by 0.78, the median ratio of the liquids' measured tensions to the calculated surface energies. On 46 pairs, changes were 0.73 J/m² off, against 0.84 for predicting none, but changes of substrate alone were no better than predicting none, and Fe, Co and Ni on silica came out about 1 J/m² too low. So the least change is supported only for a change of metal. A single contact angle, fitted to all pairs, does better, at 0.60. Pairs that reacted in the laboratory were left out, though some are allowed here, such as Ti on MgO. The angle was not scored, and the height and the barrier are unchecked. Three pairs that were found later, on Y₂O₃ and BaTiO₃, were missed by 0.4 to 0.6 J/m², and leave those figures nearly as they are. Only 16 of the listed crystals were compared, so the rest are unchecked, as are films of Sb, Bi and compounds.", "properties": {"work of adhesion": {"bar": "missed, with an error in a change of 0.73 J/m² where at most 0.45 was allowed, and 73% of signs right where 80% were needed", "least_change_taken_as_resolved": "0.8 J/m²"}}, "failed": {"a work of adhesion's change between two substrates": "an error in a change of 0.68 J/m², against a bar of 0.45 and 0.60 for predicting no change"}}, "warnings": ["There is no Hubbard U, and no spin unless the metal is a magnet, so electrons that pass to the oxide's cations are poorly described.", "The film is perfectly ordered, and none of its elements is let gather at a face. Its contact angle is only formal."], "work_of_adhesion_J_per_m2": 0.63, "work_to_part_J_per_m2": 0.63, "work_to_part_before_sides_relax_J_per_m2": 0.78, "work_to_part_by_PET_MAD_J_per_m2": 0.42, "given_back_as_sides_relax_J_per_m2": {"film": 0.05, "ceramic": 0.1}, "contact_angle_degrees": 128, "metal_surface_energy_J_per_m2": 1.61, "ceramic_surface_energy_mean_of_both_faces_J_per_m2": 0.75, "first_layer_above_highest_ceramic_atom_angstrom": 1.61, "first_layer_to_nearest_ceramic_atom": {"Cu–O": {"least_angstrom": 2.05, "mean_angstrom": 2.95, "film_atoms": 9, "film_atoms_near_the_least": 2, "near_means_within_angstrom": 0.35}, "Cu–Sr": {"least_angstrom": 3.4, "mean_angstrom": 4.0, "film_atoms": 9, "film_atoms_near_the_least": 2, "near_means_within_angstrom": 0.35}, "Cu–Mo": {"least_angstrom": 3.46, "mean_angstrom": 4.12, "film_atoms": 9, "film_atoms_near_the_least": 3, "near_means_within_angstrom": 0.35}, "Zn–O": {"least_angstrom": 2.04, "mean_angstrom": 2.82, "film_atoms": 9, "film_atoms_near_the_least": 3, "near_means_within_angstrom": 0.35}, "Zn–Sr": {"least_angstrom": 3.36, "mean_angstrom": 3.88, "film_atoms": 9, "film_atoms_near_the_least": 3, "near_means_within_angstrom": 0.35}, "Zn–Mo": {"least_angstrom": 3.32, "mean_angstrom": 4.01, "film_atoms": 9, "film_atoms_near_the_least": 4, "near_means_within_angstrom": 0.35}}, "in_the_top_angstrom_of_a_cell_of_the_bare_face": "2 O", "area_angstrom2": 107.5, "film_principal_strains": [0.0085, -0.0081], "angle_as_laid_between_film_shortest_in_plane_bond_and_face_shortest_repeat_degrees": 19.8, "k_mesh": [4, 2, 1], "electron_barrier_with_HSE06_edges_eV": 1.1, "ceramic_HSE06_gap_on_its_mesh_eV": 5.23, "barrier_range_over_the_middle_atoms_eV": 0.58, "barrier_definition": "The bulk's HSE06 conduction edge, lined up on the electrostatic potential at the slab's middle atoms, less the slab's r²SCAN+rVV10 Fermi level. The range is the span of those atoms' line-ups. That span is between single sites of a thin, relaxed slab, and isn't the mean's error. In 173 test designs the innermost atoms alone moved the mean by at most about 0.25 eV.", "bulk_HSE06_and_r2SCAN_edges_seconds_on_16_CPUs": 236, "crystals": ["SrMoO₄ is indexed in I41/a, with a = 5.385 Å, c = 11.894 Å, as DFT relaxed it. It started from the Crystallography Open Database's entry 4001303, which PET-MAD relaxed first.", "CuZn is indexed in Pm-3m, with a = 2.906 Å, as DFT relaxed it. It started from the Crystallography Open Database's entry 9008814, which PET-MAD relaxed first."], "structure_relaxed_by_PET_MAD": {"cell_angstrom": [[0.0, 7.061, 0.0], [-15.23, 0.0, 0.0], [0.0, 0.0, 28.624]], "elements": ["O", "O", "O", "O", "O", "O", "O", "O", "Sr", "Sr", "Mo", "Mo", "Sr", "Sr", "Mo", "Mo", "O", "O", "O", "O", "O", "O", "O", "O", "O", "O", "O", "O", "O", "O", "O", "O", "Mo", "Mo", "Sr", "Sr", "Sr", "Sr", "Mo", "Mo", "O", "O", "O", "O", "O", "O", "O", "O", "O", "O", "O", "O", "O", "O", "O", "O", "Sr", "Sr", "Mo", "Mo", "Sr", "Sr", "Mo", "Mo", "O", "O", "O", "O", "O", "O", "O", "O", "Zn", "Zn", "Zn", "Zn", "Zn", "Zn", "Zn", "Zn", "Zn", "Cu", "Cu", "Cu", "Cu", "Cu", "Cu", "Cu", "Cu", "Cu", "Zn", "Zn", "Zn", "Zn", "Zn", "Zn", "Zn", "Zn", "Zn", "Cu", "Cu", "Cu", "Cu", "Cu", "Cu", "Cu", "Cu", "Cu", "Zn", "Zn", "Zn", "Zn", "Zn", "Zn", "Zn", "Zn", "Zn", "Cu", "Cu", "Cu", "Cu", "Cu", "Cu", "Cu", "Cu", "Cu", "Zn", "Zn", "Zn", "Zn", "Zn", "Zn", "Zn", "Zn", "Zn", "Cu", "Cu", "Cu", "Cu", "Cu", "Cu", "Cu", "Cu", "Cu"], "positions_angstrom": [[-1.672, 6.29, 5.5], [-9.287, 6.29, 5.5], [-1.371, 2.441, 6.338], [-8.986, 2.441, 6.338], [-7.15, 4.608, 6.568], [-14.765, 4.608, 6.568], [-6.095, 1.98, 6.823], [-13.71, 1.98, 6.823], [-3.707, 2.868, 7.239], [-11.322, 2.868, 7.239], [-1.956, 6.493, 7.163], [-9.571, 6.493, 7.163], [-5.834, 6.58, 7.258], [-13.449, 6.58, 7.258], [-15.159, 3.004, 7.159], [-7.544, 3.004, 7.159], [-3.451, 0.44, 7.301], [-11.066, 0.44, 7.301], [-2.409, 4.9, 7.852], [-10.024, 4.9, 7.852], [-0.489, 0.089, 7.988], [-8.104, 0.089, 7.988], [-5.3, 4.401, 8.649], [-12.916, 4.401, 8.649], [-0.297, 3.024, 8.914], [-7.912, 3.024, 8.914], [-5.249, 0.282, 9.538], [-12.864, 0.282, 9.538], [-3.442, 2.499, 9.692], [-11.057, 2.499, 9.692], [-2.374, 6.943, 10.152], [-9.989, 6.943, 10.152], [-5.711, 4.433, 10.372], [-13.326, 4.433, 10.372], [0.0, 0.902, 10.372], [-7.615, 0.902, 10.372], [-1.904, 4.433, 10.372], [-9.519, 4.433, 10.372], [-3.808, 0.902, 10.372], [-11.423, 0.902, 10.372], [-7.137, 5.456, 10.673], [-14.753, 5.457, 10.677], [-6.063, 2.847, 11.106], [-13.678, 2.844, 11.094], [-4.285, 5.045, 11.247], [-11.891, 5.043, 11.232], [-1.523, 2.344, 11.894], [-9.122, 2.354, 11.859], [-4.168, 0.933, 12.123], [-11.795, 0.928, 12.117], [-1.438, 5.248, 12.812], [-9.031, 5.201, 12.845], [-7.122, 0.418, 12.917], [-14.734, 0.425, 12.889], [-6.14, 4.89, 13.521], [-13.749, 4.875, 13.45], [-3.748, 5.846, 13.584], [-11.37, 5.8, 13.558], [-1.952, 2.332, 13.612], [-9.592, 2.286, 13.565], [-5.776, 2.43, 13.596], [-13.395, 2.417, 13.567], [-15.191, 5.908, 13.547], [-7.59, 5.914, 13.599], [-3.424, 3.313, 13.879], [-11.057, 3.27, 13.828], [-2.228, 0.689, 14.216], [-9.839, 0.627, 14.074], [-0.566, 2.975, 14.508], [-8.231, 2.905, 14.545], [-7.838, 6.145, 15.351], [-0.2, 6.148, 15.291], [-5.271, 5.044, 16.899], [-7.093, 7.511, 16.807], [-10.434, 5.123, 16.961], [-8.668, 9.795, 16.68], [-12.265, 7.481, 16.82], [-15.463, 5.004, 16.97], [-13.748, 9.78, 16.943], [-17.395, 7.512, 16.699], [-3.664, 9.834, 16.8], [-2.82, 5.124, 17.068], [-4.62, 7.469, 16.935], [-7.832, 5.026, 17.076], [-6.125, 9.76, 17.029], [-9.778, 7.581, 17.024], [-12.87, 5.044, 16.998], [-11.24, 9.798, 16.945], [-14.797, 7.528, 16.928], [-16.321, 9.753, 16.878], [-3.711, 6.313, 19.036], [-5.321, 8.627, 19.07], [-8.772, 6.318, 18.994], [-6.958, 10.988, 19.042], [-10.426, 8.683, 19.067], [-13.851, 6.316, 18.954], [-12.026, 11.0, 19.042], [-15.479, 8.662, 19.001], [-17.118, 10.987, 18.997], [-4.42, 10.963, 19.027], [-6.248, 6.312, 18.918], [-9.465, 10.967, 18.906], [-7.89, 8.654, 18.91], [-11.318, 6.348, 19.0], [-14.565, 10.988, 19.01], [-12.93, 8.642, 19.062], [-16.414, 6.354, 18.882], [-2.794, 8.647, 18.96], [-5.299, 5.142, 21.068], [-6.991, 7.496, 21.068], [-10.375, 5.142, 21.068], [-8.683, 9.849, 21.068], [-12.068, 7.496, 21.068], [-15.452, 5.142, 21.068], [-13.76, 9.849, 21.068], [-17.144, 7.496, 21.068], [-3.606, 9.849, 21.068], [-2.76, 5.142, 21.068], [-4.452, 7.496, 21.068], [-7.837, 5.142, 21.068], [-6.145, 9.849, 21.068], [-9.529, 7.496, 21.068], [-12.914, 5.142, 21.068], [-11.221, 9.849, 21.068], [-14.606, 7.496, 21.068], [-16.298, 9.849, 21.068], [-3.606, 6.319, 23.124], [-5.299, 8.672, 23.124], [-8.683, 6.319, 23.124], [-6.991, 11.026, 23.124], [-10.375, 8.672, 23.124], [-13.76, 6.319, 23.124], [-12.068, 11.026, 23.124], [-15.452, 8.672, 23.124], [-17.144, 11.026, 23.124], [-4.452, 11.026, 23.124], [-6.145, 6.319, 23.124], [-9.529, 11.026, 23.124], [-7.837, 8.672, 23.124], [-11.221, 6.319, 23.124], [-14.606, 11.026, 23.124], [-12.914, 8.672, 23.124], [-16.298, 6.319, 23.124], [-2.76, 8.672, 23.124]]}, "structure_relaxed_by_DFT": {"cell_angstrom": [[0.0, 7.061, 0.0], [-15.23, 0.0, 0.0], [0.0, 0.0, 28.624]], "elements": ["O", "O", "O", "O", "O", "O", "O", "O", "Sr", "Sr", "Mo", "Mo", "Sr", "Sr", "Mo", "Mo", "O", "O", "O", "O", "O", "O", "O", "O", "O", "O", "O", "O", "O", "O", "O", "O", "Mo", "Mo", "Sr", "Sr", "Sr", "Sr", "Mo", "Mo", "O", "O", "O", "O", "O", "O", "O", "O", "O", "O", "O", "O", "O", "O", "O", "O", "Sr", "Sr", "Mo", "Mo", "Sr", "Sr", "Mo", "Mo", "O", "O", "O", "O", "O", "O", "O", "O", "Zn", "Zn", "Zn", "Zn", "Zn", "Zn", "Zn", "Zn", "Zn", "Cu", "Cu", "Cu", "Cu", "Cu", "Cu", "Cu", "Cu", "Cu", "Zn", "Zn", "Zn", "Zn", "Zn", "Zn", "Zn", "Zn", "Zn", "Cu", "Cu", "Cu", "Cu", "Cu", "Cu", "Cu", "Cu", "Cu", "Zn", "Zn", "Zn", "Zn", "Zn", "Zn", "Zn", "Zn", "Zn", "Cu", "Cu", "Cu", "Cu", "Cu", "Cu", "Cu", "Cu", "Cu", "Zn", "Zn", "Zn", "Zn", "Zn", "Zn", "Zn", "Zn", "Zn", "Cu", "Cu", "Cu", "Cu", "Cu", "Cu", "Cu", "Cu", "Cu"], "positions_angstrom": [[-1.672, 6.29, 5.5], [-9.287, 6.29, 5.5], [-1.371, 2.441, 6.338], [-8.986, 2.441, 6.338], [-7.15, 4.608, 6.568], [-14.765, 4.608, 6.568], [-6.095, 1.98, 6.823], [-13.71, 1.98, 6.823], [-3.707, 2.868, 7.239], [-11.322, 2.868, 7.239], [-1.956, 6.493, 7.163], [-9.571, 6.493, 7.163], [-5.834, 6.58, 7.258], [-13.449, 6.58, 7.258], [-15.159, 3.004, 7.159], [-7.544, 3.004, 7.159], [-3.451, 0.44, 7.301], [-11.066, 0.44, 7.301], [-2.409, 4.9, 7.852], [-10.024, 4.9, 7.852], [-0.489, 0.089, 7.988], [-8.104, 0.089, 7.988], [-5.3, 4.401, 8.649], [-12.916, 4.401, 8.649], [-0.297, 3.024, 8.914], [-7.912, 3.024, 8.914], [-5.249, 0.282, 9.538], [-12.864, 0.282, 9.538], [-3.442, 2.499, 9.692], [-11.057, 2.499, 9.692], [-2.374, 6.943, 10.152], [-9.989, 6.943, 10.152], [-5.711, 4.433, 10.372], [-13.326, 4.433, 10.372], [0.0, 0.902, 10.372], [-7.615, 0.902, 10.372], [-1.904, 4.433, 10.372], [-9.519, 4.433, 10.372], [-3.808, 0.902, 10.372], [-11.423, 0.902, 10.372], [-7.143, 5.456, 10.622], [-14.758, 5.456, 10.622], [-6.056, 2.842, 11.08], [-13.67, 2.838, 11.07], [-4.29, 5.068, 11.226], [-11.897, 5.066, 11.215], [-1.538, 2.331, 11.818], [-9.13, 2.344, 11.805], [-4.173, 0.944, 12.109], [-11.797, 0.941, 12.105], [-1.453, 5.265, 12.752], [-9.054, 5.229, 12.776], [-7.118, 0.43, 12.876], [-14.73, 0.428, 12.849], [-6.155, 4.88, 13.429], [-13.763, 4.864, 13.374], [-3.749, 5.833, 13.603], [-11.375, 5.794, 13.583], [-1.974, 2.327, 13.545], [-9.609, 2.291, 13.517], [-5.804, 2.439, 13.63], [-13.422, 2.423, 13.595], [-15.199, 5.907, 13.504], [-7.598, 5.916, 13.544], [-3.441, 3.318, 13.812], [-11.071, 3.284, 13.77], [-2.238, 0.692, 14.175], [-9.86, 0.644, 14.06], [-0.599, 2.974, 14.44], [-8.253, 2.917, 14.492], [-7.835, 6.11, 15.287], [-0.194, 6.122, 15.242], [-5.258, 5.058, 16.875], [-7.076, 7.516, 16.801], [-10.425, 5.145, 16.95], [-8.652, 9.797, 16.668], [-12.229, 7.48, 16.806], [-15.451, 5.005, 16.946], [-13.735, 9.79, 16.929], [-17.369, 7.508, 16.695], [-3.651, 9.844, 16.828], [-2.812, 5.144, 17.045], [-4.6, 7.471, 16.923], [-7.811, 5.027, 17.022], [-6.112, 9.776, 17.003], [-9.753, 7.586, 16.981], [-12.863, 5.053, 16.98], [-11.232, 9.827, 16.948], [-14.759, 7.532, 16.904], [-16.313, 9.749, 16.873], [-3.696, 6.322, 18.999], [-5.304, 8.638, 19.023], [-8.754, 6.319, 18.933], [-6.95, 10.994, 18.992], [-10.412, 8.687, 19.012], [-13.838, 6.315, 18.909], [-12.027, 11.01, 19.006], [-15.464, 8.664, 18.963], [-17.112, 10.992, 18.945], [-4.418, 10.985, 18.995], [-6.233, 6.317, 18.886], [-9.458, 10.971, 18.866], [-7.873, 8.664, 18.888], [-11.301, 6.356, 18.974], [-14.564, 10.992, 18.98], [-12.916, 8.647, 19.02], [-16.394, 6.354, 18.855], [-2.778, 8.649, 18.917], [-5.305, 5.136, 21.01], [-6.998, 7.49, 21.01], [-10.382, 5.136, 21.01], [-8.69, 9.843, 21.01], [-12.074, 7.49, 21.01], [-15.459, 5.136, 21.01], [-13.766, 9.843, 21.01], [-17.151, 7.49, 21.01], [-3.613, 9.843, 21.01], [-2.767, 5.136, 21.01], [-4.459, 7.49, 21.01], [-7.844, 5.136, 21.01], [-6.151, 9.843, 21.01], [-9.536, 7.49, 21.01], [-12.92, 5.136, 21.01], [-11.228, 9.843, 21.01], [-14.613, 7.49, 21.01], [-16.305, 9.843, 21.01], [-3.613, 6.313, 23.066], [-5.305, 8.666, 23.066], [-8.69, 6.313, 23.066], [-6.998, 11.02, 23.066], [-10.382, 8.666, 23.066], [-13.766, 6.313, 23.066], [-12.074, 11.02, 23.066], [-15.459, 8.666, 23.066], [-17.151, 11.02, 23.066], [-4.459, 11.02, 23.066], [-6.151, 6.313, 23.066], [-9.536, 11.02, 23.066], [-7.844, 8.666, 23.066], [-11.228, 6.313, 23.066], [-14.613, 11.02, 23.066], [-12.92, 8.666, 23.066], [-16.305, 6.313, 23.066], [-2.767, 8.666, 23.066]]}, "run_times": ["search of a film's placings with PET-MAD (144 atoms): 159 s on 16 vCPUs (AMD EPYC).", "r²SCAN+rVV10 relaxation of a slab, 5 runs (72 to 144 atoms): 71 to 558 s each on 16 vCPUs (AMD EPYC).", "r²SCAN+rVV10 levels of a slab (144 atoms): 201 s on 16 vCPUs (AMD EPYC)."]}